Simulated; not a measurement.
{"formula": "RbK2TaSe4", "space_group": "I-42m", "property": "refractive index and optical absorption", "method": {"name": "r²SCAN+rVV10 by independent particles, moved to HSE06's gap, without excitons, local fields, phonons or spin–orbit coupling", "program": "dft", "known_error": "In our tests on 54 crystals with direct gaps over 1.2 eV, it missed the refractive index measured below the gap by 3% on average, while Abbe numbers were about a quarter too high, and absorption near the edge was often only half the measured."}, "notes": ["The onsets share the error of HSE06's gap. In our tests on 150 semiconductors to which it gave 1 to 4 eV, HSE06 missed the measured gap by 0.3 eV on average, and was up to about 1 eV too narrow in ionic ones.", "Coordinates of k are in the reciprocal axes of the conventional cell.", "The remaining notes are on the crystal's structure and ground state.", "The gap in r²SCAN+rVV10 is typically 20 to 30% too narrow, by our tests."], "caution": "Some of these results are doubtful; see the notes after them.", "structure": {"cell": {"a": 7.946, "c": 8.238}, "sites": [["Rb", "2a", 0, 0, 0], ["K", "4c", 0, 0.5, 0], ["Ta", "2b", 0, 0, 0.5], ["Se", "8i", 0.1757, 0.1757, 0.3324]], "relaxed_in": "r²SCAN+rVV10", "starting_structure": "a calculated one from the Open Quantum Materials Database"}, "values": {"refractive_index_at_long_wavelengths": 2.14, "electronic_permittivity": 4.56, "refractive_index_at_589_nm": 2.29, "birefringence_at_long_wavelengths": 0.002, "birefringence_at_589_nm": 0.003, "abbe_number": 8.0, "onset_of_direct_absorption_at_1_per_μm_eV": 2.84, "onset_above_band_gap_eV": 0.04, "onset_of_direct_absorption_at_10_per_μm_eV": 3.2, "direct_absorption_at_589_nm_per_μm": 0, "efficiency_of_an_ideal_solar_cell_0.5_μm_thick_by_direct_absorption_percent": 6.5}, "ground_state": {"method": "r²SCAN+rVV10", "program": "dft", "energy_above_hull_meV_per_atom": 25, "magnetic_order": "none"}, "notes_on_the_results": {"notes": ["Every transition is moved up by 0.53 eV, which makes the least direct gap 2.81 eV, as in HSE06. That is also its band gap.", "The transition across r²SCAN+rVV10's least direct gap, at the zone-boundary point k = (0, 0, 1), is allowed: its Kane energy 2|p|²/m is 1.01 eV, as a mean over polarisations (0.00 across c and 3.0 along c). Another strong transition lies only 0.09 eV higher, and isn't counted.", "Some polarisation reaches 1 per μm at 2.81 eV, and at 2.90 eV all of them do, a spread of 0.09 eV. By axis, it is first reached at 2.90 eV across c and 2.81 eV along c.", "Up to 10 eV, the mean ε₂, smoothed by 0.1 eV, has 5 peaks, of which the lowest in energy and the most prominent are 4.4 at 3.9 eV, 7.9 at 4.6 eV, 6.2 at 5.3 eV and 6.6 at 7.1 eV.", "Sunlight (AM1.5G) offers 3.0 mA/cm² above the band gap of 2.81 eV, of which a film 500 nm thick on a mirror, with no reflection at its front, absorbs 2.8. With only the radiative loss of a perfect absorber with that gap, a film's efficiency would be 6.5%.", "Spin–orbit coupling, which is left out, narrows the least direct gap by 0.06 eV, and may move the onsets by as much."]}, "run_times": {"this_property": ["HSE06 single point (8 atoms, 32 k-points): 27 s on 16 vCPUs (Intel Xeon).", "r²SCAN+rVV10 single point with independent-particle optics (8 atoms, 4×4×4 k-mesh, 103 bands, k·p interpolation between the k-points): 32 s on 4 vCPUs (Intel Xeon).", "r²SCAN+rVV10 single point with independent-particle optics (8 atoms, 4×4×4 k-mesh, 1 k-point for the optics, 22 empty bands): 19 s on 4 vCPUs (Intel Xeon).", "Together these used 11 vCPU-minutes."]}}